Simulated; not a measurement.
{"formula": "Ba2InIrO6", "space_group": "Fm-3m", "property": "Mössbauer parameters", "of": {"nucleus": "193Ir"}, "method": {"name": "r²SCAN", "program": "dft", "known_error": "In our tests its isomer shifts missed 7 measured ones by 0.12 mm/s on average, of a range of 2.5, but none was in an alloy."}, "notes": ["The parameters are for atoms at rest. They are calculated with harder PAW data than usual. Velocities are for the γ ray of 73 keV.", "The hyperfine field rests on the calculated magnetic order, leaves out its orbital and dipolar parts, which can be as large, and isn't given as a value. It has hardly been tested at this nucleus, and may be several times off.", "The isomer shift is against Ir metal, from the density at the nucleus by a straight line that is fitted to the measured shifts of 7 sites. So few sites make the known error itself unsure, and five of them are complex ions, which we calculated in salts of our own choice.", "The values leave out spin–orbit coupling.", "The remaining notes are on the crystal's structure and ground state.", "Without a U, r²SCAN can turn an insulating oxide or halide with moments into a metal.", "The magnetic orders were compared without spin–orbit coupling, which is strong on Ir, and can change which is lowest.", "r²SCAN can give a metal moments that are too large, or that the real one lacks, and can choose the wrong order."], "caution": "The crystal's structure or ground state is in some doubt; see the notes after the results.", "values": {"sites": {"Ir": {"isomer_shift_mm_per_s": -0.35, "quadrupole_splitting_mm_per_s": 0, "contact_hyperfine_field_T": null}}}, "structure": {"cell": {"a": 8.226}, "sites": [["Ba", "8c", 0.25, 0.25, 0.25], ["In", "4a", 0, 0, 0], ["Ir", "4b", 0.5, 0.5, 0.5], ["O", "24e", 0.2601, 0, 0]], "relaxed_in": "r²SCAN", "starting_structure": "a calculated one from the Alexandria database"}, "ground_state": {"method": "r²SCAN", "program": "dft", "energy_above_hull_meV_per_atom": 0, "magnetic_order": "ferromagnetic", "kind_of_order_is_decided_in_this_method": false}, "notes_on_the_results": {"notes": ["At Ir the calculation gives a contact hyperfine field of −63.8 T, counted as positive along the crystal's net spin moment.", "By Löwdin's projections, Ir's d orbitals hold 6.77 electrons. These counts move charge from anions to cations, so they compare only between sites with like neighbours, and to about 0.03 electron.", "The remaining notes are on the crystal's structure and ground state.", "Learned potentials relaxed some other structures of this formula and put them higher, and DFT didn't calculate them, so one may still be lower.", "The magnetic order is undecided, since the lowest states are too close to rank with confidence.", "The Ir ions lie on a symmetry axis and, by a rough count from the net moment, may have their d level partly filled. Uniform strains that split it led to no clearly lower state, but no run started from a Jahn–Teller distortion that alternates from ion to ion. So r²SCAN could have missed a gap that needs such a distortion, or an order of the orbitals or charges.", "Spin–orbit coupling takes the ground state's density of states at the Fermi level from 0.41 to 0.22 per eV per atom.", "By the formula's charges, its Ir has four 5d electrons, and in an octahedron spin–orbit coupling usually leaves such an ion with no moment (J = 0). So the real crystal may well have no moments on Ir, and no order of them. In our tests K₂OsBr₆ and Ba₂YIrO₆ kept their moments even with the coupling, though both are really non-magnetic (Warzanowski et al., doi:10.1103/PhysRevB.108.125120, 2023; and Hammerath et al., arXiv:1707.06027, 2017)."]}, "run_times": {"this_property": ["r²SCAN single point with electric field gradients, 2 runs (10 atoms, spin-polarised, 800 eV cutoff): 24 s (11×11×11 k-mesh) and 39 s (14×14×14 k-mesh) on 16 vCPUs (AMD EPYC).", "r²SCAN single point (10 atoms, 9×9×9 k-mesh, spin-polarised): 28 s on 4 vCPUs (AMD EPYC).", "Together these used 19 vCPU-minutes."]}}